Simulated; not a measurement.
{"formula": "BaMo3O10", "space_group": "P2_1/c", "property": "point defect", "of": {"defect": "F on O's site", "site": ["O", "4e", 0.4332, 0.6394, 0.9157]}, "method": {"name": "r²SCAN supercell at one k-point, searched from several starting structures in PBEsol, corrected for its size, and set against HSE06's band edges", "program": "VASP 6.6.1, with our DFT code for the band edges and the permittivity, and pydefect 0.10.1 for the correction"}, "notes": ["Only the nearest neighbours are listed, so longer bonds may be left out. In such a compound of Mo, HSE06's gap may be too wide as well as too narrow, and the levels' depths err with it. The edges' error also passes into the formation energies of charged states, and of those with a shallow or localised carrier.", "The remaining notes are on the crystal's structure and ground state.", "The gap in r²SCAN is typically 20 to 30% too narrow, by our tests."], "caution": "Some of these results are doubtful; see the notes after them.", "values": {"host_band_gap_eV": 3.76, "stable_charges": [1, 0], "further_charges_may_be_stable": true, "transition_levels": [{"charges": "+1/0", "above_valence_band_eV": null, "below_conduction_band_eV": null}], "formation_energy_with_fermi_level_at_valence_band_top_eV": {"+1": -2.53, "0": null}, "formation_energy_with_fermi_level_in_mid_gap_eV": -0.65, "growth_for_these_energies": {"favours_the_defect": "most", "chemical_potentials_from_elements_at_0_K_eV": {"F": -2.81, "O": -1.22}, "in_equilibrium_with": ["the phases into which the crystal would decompose, in its place", "solid MoO₃ from the Materials Project", "solid BaMoO₄ from the Materials Project", "solid Mo₉O₂₆ from the Materials Project", "solid Ba₂MoO₃F₄ from the Materials Project"]}, "unpaired_electrons": {"+1": 0, "0": 1}}, "structure": {"cell": {"a": 7.064, "b": 7.571, "c": 15.137, "beta": 106.35}, "sites": [["Ba", "4e", 0.1779, 0.1278, 0.3165], ["Mo", "4e", 0.2818, 0.137, 0.6002], ["Mo", "4e", 0.3296, 0.6473, 0.6348], ["Mo", "4e", 0.3479, 0.6276, 0.4148], ["O", "4e", 0.1069, 0.1468, 0.6607], ["O", "4e", 0.111, 0.6113, 0.6617], ["O", "4e", 0.1466, 0.1297, 0.4877], ["O", "4e", 0.189, 0.6152, 0.3066], ["O", "4e", 0.1961, 0.6359, 0.4909], ["O", "4e", 0.3439, 0.6128, 0.1195], ["O", "4e", 0.3663, 0.1205, 0.1149], ["O", "4e", 0.4332, 0.6394, 0.9157], ["O", "4e", 0.4318, 0.1128, 0.929], ["O", "4e", 0.4954, 0.135, 0.7577]], "relaxed_in": "r²SCAN", "starting_structure": "a calculated one from the Alexandria database"}, "ground_state": {"method": "r²SCAN", "program": "our DFT code", "energy_above_hull_meV_per_atom": 6, "magnetic_order": "none"}, "notes_on_the_results": {"notes": ["Charges from +1 to −1 were calculated, in a supercell of 112 atoms whose images lie 10.4 Å apart. There, at one mean-value k-point, away from Γ, VASP relaxed twelve defect structures with PBEsol, and then, with r²SCAN, the best at each charge that the defect held. A relaxation stops, often at its first step in the second functional, once it is predicted to gain under 4 meV more in the first or 8 meV in the second, and that gain is counted. One that runs out of steps may have up to 50 meV left. The size correction (after Kumagai and Oba) uses a static permittivity of 10 to 39 by axis. Of three sites it is on the one that is lowest at a charge of +1, by 0.19 and 0.44 eV in PBEsol. Its other charges were started only there, and on another site its levels may differ. Of the ten sites that O has, only three were calculated.", "Aligned by the mean electrostatic potential, HSE06's valence-band top lies 0.71 eV below r²SCAN's, and its conduction-band bottom 0.31 eV above r²SCAN's, whose gap is 2.75 eV with the supercell's settings. Unless it is said below, a deep level stays put while those edges move, so its depth changes by that edge's shift.", "It isn't known whether the defect can turn negative.", "At a charge of +1, it has 2 Mo at 2.05 to 2.30 Å, 1 O at 2.47 Å and 1 Ba at 2.87 Å, where O had 2 Mo at 1.86 to 2.09 Å, 1 O at 2.43 Å and 1 Ba at 2.84 Å. At a charge of 0 the defect has the localised electron. 44% of its orbital is on one Mo, with 14% in all on two more Mo, up to 5.2 Å away. The first Mo's 6 bonds to O, of 1.72 to 2.18 Å, change by between −0.02 and +0.07 Å. Farther out, one O at 5.77 Å moves most, by 0.16 Å inwards.", "These energies put the crystal 6 meV per atom above its competing phases of other formulas, which is within the functional's error, so it is taken as level with them, which narrows the chemical potentials' range or fixes them.", "The following capture's numbers are only for information, and aren't settled, since the energy of one of its two charges isn't. At a charge of 0 the defect can capture a hole from the valence-band top, which frees 3.15 eV. The atoms then move, by 2.7 amu^½ Å in mass-weighted distance, and give 0.57 eV to phonons, so the emission peaks at 2.57 eV. Of that relaxation, 0.22 eV is the correction for the cell's size, mostly for the ions' polarisation beyond it. The motion and its forces are only those within the cell. By the forces that set off that motion, the phonons' mean energy is 76 meV, and so the Huang–Rhys factor is 7.5. That makes the band 0.49 eV wide at half its height in the cold, and 0.52 eV at 300 K. The two states' parabolas cross 2.9 eV up, which is the classical barrier to capture without light. Any error in HSE06's gap passes into these energies.", "At a charge of −1 the extra electrons spread widely from each of the search's usual starting structures that settled in PBEsol, whose conduction band lies too low. So four distorted starting structures were relaxed again at a k-point where that band lies 0.19 eV higher. None gave a settled structure with those electrons localised in the gap. A DX centre isn't ruled out.", "At a charge of 0 the electron is loosely trapped. In our tests such ones came out up to 1.1 eV deeper than in HSE06, so that charge's energy and levels aren't settled.", "These numbers aren't settled, and are only for information. With the Fermi level at the valence-band top, the formation energy came out at 0.62 eV at a charge of 0. A localised carrier's energy is from an orbital of the distorted cell without it, and moves with its band edge from r²SCAN to HSE06. Counted from the valence-band top, the runs put the level (+1/0) at 3.15 eV.", "F₂ and O₂ are taken as no richer than at 1000 K and 1 bar, and all else is at 0 K. With the Fermi level less than 2.53 eV above the valence-band top its energy is below zero, so it would form until it had pushed the Fermi level back."], "on_the_method": {"known_error": "Twenty donors' levels were 0.15 eV from measured ones on average, but the seven deeper than 0.1 eV were 0.4 off and the worst 1.4; formation energies were 0.5 eV off for Schottky and Frenkel pairs, nearly all in halides, and a like calculation of neutral oxygen vacancies was 0.8 eV off."}}, "run_times": {"this_property": ["Our DFT code, r²SCAN single point (56 atoms, 18 k-points): 12 s on 16 vCPUs (AMD EPYC).", "Our DFT code, HSE06 single point with band energies (56 atoms, 18 k-points, bands at 2 k-points): 11 min on 32 vCPUs (AMD EPYC).", "Our DFT code, r²SCAN single point with band energies (56 atoms, 24 k-points, bands at 4 k-points): 20 s on 16 vCPUs (AMD EPYC).", "Our DFT code, r²SCAN DFPT Γ-point phonons, permittivity and Born charges with their ground state (56 atoms, 24 k-points, further k-points of its own for the field's response): 6.3 min on 16 vCPUs (AMD EPYC).", "pydefect, finite-size charge corrections, 18 runs: 2 to 9 s each on 4 vCPUs (AMD EPYC), summing to 67 s.", "Its runs, timed or not, include those on the perfect crystal, and any on an element, but not those behind its hull of competing phases."]}}